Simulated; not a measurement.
{"formula": "TlAgB2Br8", "space_group": "R-3", "property": "effective masses", "method": {"name": "r²SCAN+rVV10 without spin–orbit coupling or phonons, as the bare bands' conductivity masses, averaged over each edge's carriers at 300 K", "program": "The DFT code and BoltzTraP2 26.3.1"}, "notes": ["A carrier's mass is the harmonic mean over directions.", "The distance to the next band is the least at one k-point, among the states within 0.1 eV of the edge.", "Spin–orbit coupling on its heavy atoms can change the masses markedly.", "Coordinates of k are in the reciprocal axes of the conventional cell.", "The remaining notes are on the crystal's structure and ground state.", "r²SCAN+rVV10 puts Cu's and Ag's filled d levels too high, so such a compound's gap is typically 1 to 2 eV too narrow, and can close.", "With spin–orbit coupling a gap in r²SCAN+rVV10 is usually too narrow, so it needn't be nearer the real one than the gap without."], "caution": "Some of these results are doubtful; see the notes after them.", "structure": {"cell": {"a": 6.323, "c": 27.43}, "sites": [["Tl", "3a", 0, 0, 0], ["Ag", "3b", 0, 0, 0.5], ["B", "6c", 0, 0, 0.2531], ["Br", "6c", 0, 0, 0.3263], ["Br", "18f", 0.0218, 0.3141, 0.7711]], "relaxed_in": "r²SCAN+rVV10", "starting_structure": "a calculated one from the Alexandria database"}, "values": {"electron_mass_mₑ": 0.7, "electron_masses_by_direction_mₑ": {"in the ab plane": 0.61, "along c": 1.0}, "electron_density_of_states_mass_mₑ": 0.69, "effective_density_of_conduction_states_at_300_K_per_cm3": 1.4e+19, "conduction_bottom_at": "zone-boundary point k = (0, 0, 1.5)", "distance_to_the_next_conduction_band_eV": 0.75, "hole_mass_mₑ": 3.8, "hole_masses_by_direction_mₑ": {"in the ab plane": 2.8, "along c": 13}, "hole_density_of_states_mass_mₑ": 11, "effective_density_of_valence_states_at_300_K_per_cm3": 8.7e+20, "valence_top_at": "zone-boundary point k = (0, 0.5, 1)", "distance_to_the_next_valence_band_eV": 0.01}, "ground_state": {"method": "r²SCAN+rVV10", "program": "dft", "energy_above_hull_meV_per_atom": 10, "magnetic_order": "none"}, "notes_on_the_results": {"notes": ["HSE06 puts the valence top near k = (0.45, 0.03, 1.2), so the holes' masses may differ from these."], "on_the_method": {"known_error": "We have no test on bands as narrow as its holes', whose masses depend strongly on the functional, and whose real carriers often hop as small polarons."}}, "run_times": {"this_property": ["r²SCAN+rVV10 single point with band energies, 6 runs (12 atoms, 32 k-points): from 5 s (bands at 35 k-points) to 28 s (bands at 320 k-points) on 16 vCPUs (Intel Xeon), summing to 75 s.", "BoltzTraP2, band interpolation and Boltzmann transport (12 atoms, 5 bands, 586 irreducible k-points): 15 s on 4 vCPUs (AMD EPYC).", "Together these used 21 vCPU-minutes."]}}